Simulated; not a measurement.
{"formula": "Ca2Ag5Al5", "space_group": "Pmmm", "property": "electric field gradients and quadrupole couplings", "method": {"name": "r²SCAN", "program": "dft", "known_error": "In our tests on 74 crystals, 83 quadrupole couplings of various elements lay typically 10% from the measured ones, and within 25% four times in five, though small ones can be far off."}, "notes": ["The gradients are for atoms at rest. Vzz is the tensor's principal value of largest size. A coupling is the size of eQVzz/h, for the isotope's tabulated quadrupole moment Q (Stone, IAEA, INDC(NDS)-0833, 2021). A site's number counts its element's sites in the structure's order."], "caution": "Some of these results are doubtful; see the notes after them.", "values": {"sites": {"Ca1": {"Vzz_1e21_V_per_m2": 1.93, "asymmetry": 0.2, "isotope": "43Ca", "quadrupole_coupling_size_MHz": 1.91, "highest_NQR_line_MHz": 0.407}, "Ca2": {"Vzz_1e21_V_per_m2": 1.45, "asymmetry": 0.11, "isotope": "43Ca", "quadrupole_coupling_size_MHz": 1.43, "highest_NQR_line_MHz": 0.305}, "Ag1": {"Vzz_1e21_V_per_m2": 7.13, "asymmetry": 0.58}, "Ag2": {"Vzz_1e21_V_per_m2": -4.61, "asymmetry": 0.04}, "Ag3": {"Vzz_1e21_V_per_m2": -4.01, "asymmetry": 0.1}, "Al1": {"Vzz_1e21_V_per_m2": -0.61, "asymmetry": 0.52, "Vzz_axis": "along a", "isotope": "27Al", "quadrupole_coupling_size_MHz": 2.15, "highest_NQR_line_MHz": 0.617}, "Al2": {"Vzz_1e21_V_per_m2": -0.86, "asymmetry": 0.72, "Vzz_axis": "along a", "isotope": "27Al", "quadrupole_coupling_size_MHz": 3.04, "highest_NQR_line_MHz": 0.843}}}, "structure": {"cell": {"a": 4.427, "b": 5.445, "c": 9.637}, "sites": [["Ca", "1a", 0, 0, 0], ["Ca", "1g", 0, 0.5, 0.5], ["Ag", "1d", 0.5, 0, 0.5], ["Ag", "2q", 0, 0, 0.3196], ["Ag", "2r", 0, 0.5, 0.166], ["Al", "1f", 0.5, 0.5, 0], ["Al", "4v", 0.5, 0.252, 0.253]], "relaxed_in": "r²SCAN", "starting_structure": "a calculated one from the Open Quantum Materials Database"}, "ground_state": {"method": "r²SCAN", "program": "dft", "energy_above_hull_meV_per_atom": 1, "magnetic_order": "none"}, "notes_on_the_results": {"notes": ["At Al1, a coarser mesh of k-points changes the gradient by 13%.", "At Al2, a coarser mesh of k-points changes the gradient by 8%.", "By Löwdin's projections, Al1's p orbital along the axis of Vzz holds 0.97 electrons, and the two across it 0.79 each on average; Al2's p orbital along the axis of Vzz holds 0.99 electrons, and the two across it 0.84 each on average. These counts move charge from anions to cations, so they compare only between sites with like neighbours, and to about 0.03 electron. In our tests an imbalance of under 0.2 electron followed the gradient poorly.", "At Ca1, Ca2, Ag1, Ag2 and Ag3, a coarser mesh of k-points may change the gradient by up to a quarter, or by 0.04 × 10²¹ V/m² where it is small.", "The remaining notes are on the crystal's structure and ground state.", "Learned potentials relaxed some other structures of this formula and put them higher, and DFT didn't calculate them, so one may still be lower."]}, "run_times": {"this_property": ["r²SCAN single point with electric field gradients, 2 runs (12 atoms): 8 s (392 k-points) and 14 s (792 k-points) on 16 vCPUs (AMD EPYC).", "r²SCAN single point (12 atoms, 392 k-points): 11 s on 16 vCPUs (AMD EPYC).", "Together these used 8.8 vCPU-minutes."]}}